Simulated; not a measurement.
{"formula": "Cs2PdSb2", "space_group": "Cmcm", "property": "band gap under pressure", "method": {"name": "r²SCAN+rVV10, from cells of slightly less and more volume with the shape and atoms relaxed, at 0 K", "program": "dft", "known_error": "In our tests of r²SCAN on nine mostly stiff crystals without moments, the gap's dE/d ln V was on average 1.0 eV from the measured one and its dE/dP 7 meV per GPa, though a soft crystal's error per GPa can be many times that."}, "notes": ["The slopes leave out spin–orbit coupling, which can change them.", "The remaining notes are on the crystal's structure and ground state.", "Without spin–orbit coupling, a narrow gap in r²SCAN+rVV10 of a compound of Sb, Te, Hg or Tl can be too wide as well as too narrow."], "values": {"gap_slope_with_pressure_meV_per_GPa": -82.4, "gap_slope_with_log_volume_eV": 1.51, "least_direct_gap_slope_with_log_volume_eV": 1.8, "hydrostatic_bulk_modulus_GPa": 18.4}, "structure": {"cell": {"a": 7.532, "b": 15.06, "c": 6.772}, "sites": [["Cs", "4c", 0, 0.1988, 0.25], ["Cs", "4c", 0, 0.6036, 0.25], ["Pd", "4a", 0, 0, 0], ["Sb", "8g", 0.1851, 0.8992, 0.25]], "relaxed_in": "r²SCAN+rVV10", "starting_structure": "a calculated one from the Materials Project"}, "ground_state": {"method": "r²SCAN+rVV10", "program": "dft", "energy_above_hull_meV_per_atom": 0, "band_gap_eV": 0.94, "band_gap_with_spin_orbit_eV": 0.94, "magnetic_order": "none"}, "notes_on_the_results": {"notes": ["With 2% less and more volume (steps of 0.02 in ln V), and the shape and atoms relaxed, the pressure changes by +0.39 and −0.35 GPa, which is a bulk modulus of 18.4 GPa. Each 1% of volume changes a by 0.52%, b by 0.21% and c by 0.27%.", "The r²SCAN+rVV10 gap changes by −32 meV when squeezed and by +29 meV when stretched, so dE/d ln V is 1.51 eV and dE/dP is −82.4 meV per GPa.", "The least direct gap changes by −38 meV when squeezed and by +34 meV when stretched, so its dE/d ln V is 1.80 eV and its dE/dP is −97.8 meV per GPa."]}, "run_times": {"this_property": ["r²SCAN+rVV10 relaxation in a fixed cell, 6 runs (10 atoms, 96 k-points): from 10 s (1 step) to 18 s (4 steps) on 16 vCPUs (AMD EPYC), summing to 87 s.", "r²SCAN+rVV10 single point with band energies, 3 runs (10 atoms, bands at 34 k-points): from 8 s to 9 s (both of those: 36 k-points) on 16 vCPUs (AMD EPYC), summing to 26 s.", "Together these used 30 vCPU-minutes."]}}